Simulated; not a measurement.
{"formula": "K2ThO3", "space_group": "C2/m", "property": "orbital make-up of the electronic states", "method": {"name": "r²SCAN, with Löwdin's projections of the states", "program": "our DFT code", "known_error": "In our tests on 61 crystals, our DFT code and VASP agreed within 0.05 eV on a centre and 1 point on a share nine times in ten, but another choice of orbitals often changes a share by 10 to 60% of itself, and typically moves a centre by 0.1 eV, or by 0.3 for an early metal's d and 0.7 for a metal's p."}, "notes": ["Our DFT code projects the states on free atoms' orbitals, made orthogonal by Löwdin's method, and our own script averages over energy, so counts and shares are approximate.", "A shell's centre is the mean energy of the middle 80% of its filled states, over all its element's atoms, and its marks are the means around their 10% and 90% points. Its count includes its share of the bonds, so a formally empty shell has one too.", "What a shell has below the lowest energy that is counted, as in the 2s bands of N, O and F, is left out, so its count can be short.", "Energies are from the valence-band top, and states are counted down to −12 eV, or −17 for K 3p. A shell may have gaps between its marks, so its centre is a mean and needn't be a level. Weight in a distant band can pull a mark far out, and the centre too.", "The shares of the highest filled and the lowest empty state are means over any states that are degenerate with them. Those within 0.3 eV can differ, since a flatter band nearby can outweigh that state.", "In reality the 5f states of Th are much changed by spin–orbit coupling and by correlation, which are left out, so their figures are only a rough guide.", "The d shell of Th is wide enough to take in part of the neighbours' states, so its weight in the filled states can be too high.", "The f shell of Th is empty in the free atom, so its count is mixed in from other states, and its weight in the filled states depends much on the projection.", "These states are calculated without spin–orbit coupling, which would split Th 5f and Th 6d.", "The remaining notes are on the crystal's structure and ground state.", "The gap in r²SCAN is typically 20 to 30% too narrow, by our tests.", "With spin–orbit coupling a gap in r²SCAN is usually too narrow, so it needn't be nearer the real one than the gap without."], "caution": "Some of these results are doubtful; see the notes after them.", "values": {"filled_shells": {"K 3p": {"electrons_per_atom": 6.0, "centre_eV": -12.25, "lower_mark_eV": -12.6, "upper_mark_eV": -11.9}, "Th 6d": {"electrons_per_atom": 1.5, "centre_eV": -1.77, "lower_mark_eV": -2.3, "upper_mark_eV": -0.8}, "Th 5f": {"electrons_per_atom": 0.7, "centre_eV": -0.75, "lower_mark_eV": -1.7, "upper_mark_eV": -0.2}, "O 2p": {"electrons_per_atom": 4.9, "centre_eV": -1.04, "lower_mark_eV": -2.1, "upper_mark_eV": -0.2}}, "shares_within_0.3_eV_of_the_valence_band_top_percent": {"O 2p": 86, "Th 5f": 5, "Th 6d": 1, "the rest": 8}, "shares_within_0.3_eV_of_the_conduction_band_bottom_percent": {"O 2p": 4, "Th 5f": 1, "Th 6d": 1, "the rest": 94}, "shares_of_the_highest_filled_state_percent": {"O 2p": 85, "Th 5f": 6, "the rest": 9}, "shares_of_the_lowest_empty_state_percent": {"O 2p": 3, "the rest": 97}}, "structure": {"cell": {"a": 6.428, "b": 11.089, "c": 6.632, "beta": 109.3}, "sites": [["K", "2a", 0, 0, 0], ["K", "2d", 0, 0.5, 0.5], ["K", "4g", 0, 0.3436, 0], ["Th", "4h", 0, 0.1673, 0.5], ["O", "4i", 0.1851, 0, 0.6974], ["O", "8j", 0.2403, 0.1918, 0.3024]], "relaxed_in": "r²SCAN", "starting_structure": "a calculated one from the Alexandria database"}, "ground_state": {"method": "r²SCAN", "program": "our DFT code", "energy_above_hull_meV_per_atom": 0, "magnetic_order": "none"}, "notes_on_the_results": {"notes": ["The highest energy at which K 3p holds most of the states is −11.80 eV, and the next band begins 9.35 eV above that.", "The rest of the states lies in shells that aren't named, such as most elements' outer s, or in no orbital, as between the atoms. At the conduction-band bottom it is so large that the named shells are a poor description. Most metals' empty p shells aren't projected on, so their neighbours' counts and shares take in part of that weight."]}, "run_times": {"this_property": ["Our DFT code, r²SCAN single point with density of states (12 atoms, 100 k-points, 1,089-point k-mesh for the density of states): 23 s on 16 vCPUs (AMD EPYC)."]}}